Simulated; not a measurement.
{"formula": "MgNiPdSn", "space_group": "F-43m", "property": "band gap", "method": {"name": "HSE06, without phonons or spin–orbit coupling", "program": "dft", "known_error": "In our tests HSE06 closed several narrow gaps, of up to 0.3 eV, and an optical one of 0.75 eV. A zero can also be false where the real crystal has a lower symmetry."}, "structure": {"cell": {"a": 6.294}, "sites": [["Mg", "4a", 0, 0, 0], ["Ni", "4c", 0.25, 0.25, 0.25], ["Pd", "4d", 0.75, 0.75, 0.75], ["Sn", "4b", 0.5, 0.5, 0.5]], "relaxed_in": "r²SCAN", "starting_structure": "a calculated one from the Open Quantum Materials Database"}, "values": {"band_gap_eV": 0.0, "band_gap_with_spin_orbit_eV": null}, "ground_state": {"method": "r²SCAN", "program": "dft", "energy_above_hull_meV_per_atom": 57, "band_gap_eV": 0.0, "band_gap_with_spin_orbit_eV": 0.0, "magnetic_order": "none"}, "notes_on_the_results": {"notes": ["HSE06 with spin–orbit coupling wasn't run, since so plain a metal would have no gap with it either."]}, "run_times": {"this_property": ["HSE06 single point with band energies (4 atoms, 6×6×6 k-mesh, bands at 3 k-points): 11 s on 16 vCPUs (AMD EPYC)."]}}